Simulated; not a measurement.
{"property": "core-level binding energies and their shifts (XPS)", "molecule": "PH3", "molecule_name": "phosphine", "structure_from": "One conformer of a single free molecule, which r²SCAN+rVV10 in our DFT code relaxed from the learned potential OrbMol's. Some such vapours are largely dimers, and some of these compounds may never have been made.", "series": ["Core levels of the hydrides of Si, P, S and Cl, as free molecules, changing the element", "Core levels of the hydrides of group 15, as free molecules, changing the element", "Core levels of compounds of P, as free molecules, changing the ligands", "Core levels of the compounds MH3, as free molecules, changing the central atom M"], "definition": "A binding energy is the energy that takes one electron out of that atom's core shell, with the other electrons relaxed and the nuclei held, as in the main line of an X-ray photoelectron spectrum (XPS). It counts from the vacuum level. A shift is this line less the other, so that a positive one is a higher binding energy. Its initial-state part is the change in the depth of the shell's Kohn–Sham level without a hole, and its final-state part is the rest, which is negative where the hole is better screened. Satellites, multiplets and vibrations are left out.", "method": "Plane-wave PAW DFT in VASP 6.6.1, in r²SCAN, HSE06, RPBE and PBEsol, all on that one structure, with a cutoff of 450 eV, real-space projectors, Gaussian smearing of 0.05 eV and a cube 13 Å wide, with the Coulomb kernel cut off. The PAW files are P_GW and H. Each energy is the difference of two self-consistent total energies, with and without the hole (ΔSCF). The hole is spherical and has no spin, and the rest of the core is frozen. The runs have no spin. The electron leaves the molecule. With a hole the bands' fillings are held, with few or no empty bands, so VASP's warnings of too few bands and of their order are expected. The energy is minimised until a step gains under 3 meV, or for at most 40 steps (twice, if those still gain over 30), in PBEsol from the ground state's orbitals, and then in each other functional from the last one's. That aims at the state which grows out of the ground state, though where the hole pulls an empty level down, electrons can drift into it. Charges are Bader's, from critic2, and count the hole's own. They're only a rough guide to a shift, since a hole makes its atom's basin swell, and the border between two atoms of one element moves easily.", "scale": "The calculation gives only differences, so each functional is made to match one measured line of each element, which no shift depends on: P 2p3/2 at 137.04 eV in PH3 gas (our estimate from the 136.87 eV of Perry et al., 1974, on a later calibration).", "known_errors": "Our lab check was on free molecules. r²SCAN missed 90 measured shifts between two gases or two atoms of one by 0.14 eV on average, or 7% of their mean size (HSE06 by 0.16 eV, RPBE by 0.21 eV and PBEsol by 0.17 eV), and by 0.8 at most, and had the right sign in 86 of the 86 of 0.2 eV or more. That met our own marks. On the molecules by which we chose the PAW files, r²SCAN's shifts differed on average from those of all-electron PySCF, whose whole core relaxes, by 0.25 eV for P (7%; 6 molecules; 0.10 eV in the final-state part alone). A line also depends on its structure: bonds 0.02 Å shorter moved one molecule's Hf 4f by 0.22 eV.", "second_code": "PySCF's runs here only serve as the reference for other gases' shifts.", "lines": [{"line": "P 2p3/2", "atom": "P1", "which_is": "P bonded to 3 H", "atoms_like_it_with_itself": 1, "bond_lengths_ang": {"H": [1.42, 1.42, 1.42]}, "binding_energy_eV": {"r²SCAN": 137.04, "HSE06": 137.04, "RPBE": 137.04, "PBEsol": 137.04}, "in_r²SCAN": {"bader_charge_without_and_with_the_hole_e": [1.4, 0.41]}}], "structure": {"about": "In Å. The atoms with lines are numbered.", "atoms": ["P1 0.00 0.00 0.00", "H 1.24 -0.59 -0.35", "H 0.58 1.28 0.20", "H 0.14 -0.35 1.37"]}, "run_times": ["a molecule's ground state and core hole in PySCF, in r²SCAN (4 atoms): 7 s on 16 vCPUs (Intel Xeon).", "a molecule's ground state and core hole in PySCF, in CCSD(T) (4 atoms): 7 s on 16 vCPUs (Intel Xeon)."]}